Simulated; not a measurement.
{"formula": "Ni2Pt6Ga", "space_group": "C2/m", "property": "magnetocrystalline anisotropy and orbital moments", "method": {"name": "r²SCAN with spin–orbit coupling, in the projected form, by second variation, summed by tetrahedra", "program": "dft", "known_error": "On 20 ferromagnetic metals in our tests, given their measured structures and orders, it had the measured easy direction for 16 and the anisotropy constant within a factor of two for 10, but another order can reverse its sign. r²SCAN has no unique form for spins that can tilt. On 60 random magnets with small cells, in the DFT code but with smearing, older PAW data and coarser k-meshes, the spin–orbit part in its multicollinear form, which we trust less, differed from the projected form's by a median of 21%, and had the other sign for 6. In the projected form, second variation came within 10% of self-consistent runs for 56 of the 58 of those that had both."}, "notes": ["The anisotropy field is 2K/M, the magnetic hardness is √(K/μ₀M²), and the bound on the energy product is for a coercivity as large as that field.", "With so heavy an element, second variation can be a third off a self-consistent result.", "The anisotropy is for 0 K, and includes the dipolar energy. We haven't tested the orbital moments against measurements.", "An element's sites are numbered as they come in the structure.", "The remaining notes are on the crystal's structure and ground state.", "r²SCAN can give a metal moments that are too large, or that the real one lacks, and can choose the wrong order."], "structure": {"cell": {"a": 8.481, "b": 3.894, "c": 8.064, "beta": 105.42}, "sites": [["Ni", "4i", 0.3237, 0, 0.7689], ["Pt", "4i", 0.0057, 0, 0.3179], ["Pt", "4i", 0.3362, 0, 0.4466], ["Pt", "4i", 0.339, 0, 0.1004], ["Ga", "2a", 0, 0, 0]], "relaxed_in": "r²SCAN", "starting_structure": "a calculated one from the Alexandria database"}, "values": {"anisotropy_constant_MJ_per_m3": 1.22, "anisotropy_energy_meV_per_magnetic_atom": 0.49, "easy_axis": "[0.17 0 1]", "hard_axis": "b", "direction_is_clear_of_the_k_point_error": true, "anisotropy_field_T": 12, "magnetic_hardness_parameter": 5.0, "bound_on_the_energy_product_kJ_per_m3": 12, "spin_magnetisation_T": 0.25, "orbital_moments_μB": {"spins along [0.17 0 1]": {"Ni": 0.025, "Pt1": 0.056, "Pt2": 0.01, "Pt3": 0.016}, "spins along [1 0 0.09]": {"Ni": 0.021, "Pt1": 0.036, "Pt2": 0.038, "Pt3": 0.026}}}, "ground_state": {"method": "r²SCAN", "program": "dft", "energy_above_hull_meV_per_atom": 26, "magnetic_order": "ferromagnetic"}, "notes_on_the_results": {"notes": ["Spin–orbit coupling is added to the collinear state by second variation. In r²SCAN the spin moments within atomic spheres are Ni 1.03, Pt1 0.17, Pt2 0.13, Pt3 0.12 μB.", "The easiest direction is [0.17 0 1]. Spins along [1 0 0.09] cost 0.49 meV per magnetic atom more, and along b, the hardest, 0.69. The barrier between the first two is K = 1.22 MJ/m³, to within about 0.09 from the k-points and how they are summed.", "In meV per magnetic atom, the energy along [1 0 0.09] less that along [0.17 0 1] is made of +0.44 from spin–orbit coupling in second variation with smearing, +0.05 from removing the smearing and +0.00 from the dipolar fields between the atoms (without a sample's shape). Half the change in each element's spin–orbit energy is Ni −0.03, Pt +0.49, Ga +0.00. That splits what two elements cause together equally between them, and would add up to the first part if second order were exact.", "Orbital moments are means over a site's atoms, projected on orthogonalised (Löwdin) atomic orbitals, in second variation, and positive where parallel to the atom's spin.", "The dipolar part is summed over the spin density of the run without spin–orbit coupling. It leaves out each atom's field on itself, taking an atom to be all the points that lie nearest to it.", "In its projected form, r²SCAN sees the spin density only along the direction that is being tested, so a tilt of the spins away from that direction has no exchange field.", "The finest k-mesh has 8,100 points. The directions' energies are summed on it by tetrahedra, which have no smearing but converge more slowly with the k-mesh. The density, the spin and orbital moments and the elements' shares have a Gaussian smearing of 0.1 eV. The PAW data and the cutoff, of 627 eV, are the defaults of the DFT code.", "The remaining notes are on the crystal's structure and ground state.", "Another structure of this formula, one from Alexandria in space group P4_2/mnm, lies 9 meV per atom below the crystal."]}, "run_times": {"this_property": ["r²SCAN single point (9 atoms, 300 k-points, spin-polarised): 40 s on 8 vCPUs (Intel Xeon).", "NumPy and SciPy, dipolar sum over the spin density: 6 s on 8 vCPUs (Intel Xeon).", "r²SCAN single point with force-theorem magnetic anisotropy, continued from the converged state, 3 runs (9 atoms, 300 k-points, spin-polarised): from 1.7 min to 16 min (8,100-point k-mesh for the non-self-consistent bands) on 8 vCPUs (Intel Xeon), summing to 26 min.", "Together these used 3.6 vCPU-hours."]}}